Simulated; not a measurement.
{"formula": "Rb6Pd2O5", "space_group": "Cm", "property": "refractive index and optical absorption", "method": {"name": "r²SCAN by independent particles, moved to HSE06's gap, without excitons, local fields, phonons or spin–orbit coupling", "program": "dft", "known_error": "In our tests on 54 crystals with direct gaps over 1.2 eV, it missed the refractive index measured below the gap by 3% on average, while Abbe numbers were about a quarter too high, and absorption near the edge was often only half the measured."}, "notes": ["The onsets share the error of HSE06's gap. We have no test on such crystals, and in our tests on nine compounds of Pd, Pt or Ir without moments, none an oxide, fluoride or chloride, HSE06 missed the measured gap by 0.3 eV on average, either way."], "caution": "Some of these results are doubtful; see the notes after them.", "values": {"refractive_index_at_long_wavelengths": 2.37, "electronic_permittivity": 6.05, "refractive_index_at_589_nm": 2.31, "refractive_index_at_589_nm_by_polarisation": {"at 42° from a": 3.03, "at 42° from c": 1.8, "along b": 2.11}, "birefringence_at_long_wavelengths": 1.5, "birefringence_at_589_nm": 1.225, "abbe_number": null, "onset_of_direct_absorption_at_1_per_μm_eV": 1.66, "onset_above_band_gap_eV": 0.0, "onset_of_direct_absorption_at_10_per_μm_eV": 1.85, "direct_absorption_at_589_nm_per_μm": 52, "efficiency_of_an_ideal_solar_cell_0.5_μm_thick_by_direct_absorption_percent": 25.8}, "structure": {"cell": {"a": 7.13, "b": 11.944, "c": 6.957, "beta": 90.43}, "sites": [["Rb", "2a", 0, 0, 0], ["Rb", "2a", 0.3241, 0, 0.6001], ["Rb", "4b", 0.1437, 0.2612, 0.3304], ["Rb", "4b", 0.1778, 0.2882, 0.8337], ["Pd", "2a", 0.4555, 0, 0.123], ["Pd", "2a", 0.8639, 0, 0.5032], ["O", "2a", 0.681, 0, 0.2916], ["O", "4b", 0.3815, 0.1586, 0.0759], ["O", "4b", 0.4951, 0.3748, 0.633]], "relaxed_in": "r²SCAN", "starting_structure": "a calculated one from the Open Quantum Materials Database"}, "ground_state": {"method": "r²SCAN", "program": "dft", "energy_above_hull_meV_per_atom": 123, "magnetic_order": "none"}, "notes_on_the_results": {"notes": ["Every transition is moved up by 0.91 eV, which makes the least direct gap 1.66 eV, as in HSE06. That is also its band gap, to within 0.02 eV.", "The transition across r²SCAN's least direct gap, at Γ, is forbidden or nearly so: its Kane energy 2|p|²/m is under 0.01 eV. No transition at that point up to 3.0 eV higher has a mean Kane energy of 1 eV.", "Some polarisation reaches 1 per μm at 1.66 eV, and at 1.87 eV all of them do, a spread of 0.22 eV. The first polarisation lies at 41° from a and the last at 42° from c, 88° apart.", "Up to 9 eV, the mean ε₂, smoothed by 0.1 eV, has 5 peaks, of which the lowest in energy and the most prominent are 21 at 2.0 eV, 4.2 at 3.8 eV, 4.1 at 5.2 eV and 3.4 at 5.9 eV.", "Light of 589 nm lies above the direct gap, so the index there is the real part of a complex one, which we haven't tested and which can change fast with the wavelength. The mean index doesn't rise from 656 nm to 486, where it is 4.54 and 1.35, so it has no Abbe number.", "The mean indices, the absorption, its onsets and the efficiency are from n and k averaged over the three principal polarisations, whose permittivities are the eigenvalues of the complex tensor. The electronic permittivity is the mean of those eigenvalues in the static limit, and so needn't be the mean index squared. At 589 nm the three polarisations have indices of 1.80, 2.11 and 3.03, and coefficients 4πk/λ of 5.4, 2.1 and 147 per μm. The onsets that are given for single polarisations are for linear ones, which needn't be these. Where the polarisations differ much, a real film or powder can be far from their mean, depending on its grains' size and orientation. Strong transitions at lower photon energies push at least one polarisation's ε₁ near or below zero there. Local fields and those transitions' lifetimes would move and weaken that resonance, so the values at this wavelength are only rough.", "Sunlight (AM1.5G) offers 23.9 mA/cm² above the band gap of 1.65 eV, of which a film 500 nm thick on a mirror, with no reflection at its front, absorbs 20.7. With only the radiative loss of a perfect absorber with that gap, a film's efficiency would be 25.8%. That is as uncertain as the absorption near the edge.", "At photon energies where a polarisation has a negative ε₁ and an ε₂ under 0.05, it reflects light and hardly absorbs it, so its k counts as zero in the absorption, the onsets and the efficiency. That holds for a uniform film, and for these smeared lines, which have no far tails. Lines with tails could absorb much of that light, and so could a film of very fine grains, unless all three ε₁ are negative. Counting that k would raise the efficiency from 25.8 to 29.2%. Part of the solar current comes from photon energies at which a polarisation has a negative ε₁, and a flat face would reflect over 90% of its light. Leaving those k out would lower the efficiency from 25.8 to 22.5%.", "The shift exceeds the gap that it corrects, so the strength of the absorption near the edge is uncertain.", "Spin–orbit coupling, which is left out, narrows the band gap by 0.07 eV, and may move the onsets by as much.", "The remaining notes are on the crystal's structure and ground state.", "In our tests on compounds of Rh, Ir, Pd, Pt or Au with oxygen or a halogen, so narrow a gap in r²SCAN was typically 45 to 65% narrower than HSE06's, which may itself be too wide."]}, "run_times": {"this_property": ["HSE06 single point with band energies (13 atoms, 63 k-points, bands at 6 k-points): 71 s on 16 vCPUs (Intel Xeon).", "r²SCAN single point with independent-particle optics (13 atoms, 5×5×5 k-mesh, 126 bands, k·p interpolation between the k-points): 2.3 min on 4 vCPUs (Intel Xeon).", "r²SCAN single point with independent-particle optics (13 atoms, 5×5×5 k-mesh, 1 k-point for the optics, 30 empty bands): 70 s on 4 vCPUs (Intel Xeon).", "Together these used 33 vCPU-minutes."]}}